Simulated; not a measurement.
{"formula": "CrCoSi", "space_group": "Pnma", "property": "altermagnetism and spin splitting", "method": {"name": "r²SCAN", "program": "dft", "known_error": "Its classing of a given order agreed with a second analysis for all 137 antiferromagnets in our tests, so it is as sure as the calculated order and structure."}, "notes": ["The remaining notes are on the crystal's structure and ground state.", "In an intermetallic compound, boride, carbide or silicide of a transition metal, the gap in r²SCAN can be too wide as well as too narrow.", "r²SCAN can choose the wrong magnetic order, or give one to a crystal that really has none."], "values": {"is_altermagnet": false, "largest_spin_moment_within_a_sphere_μB": 2.72, "best_other_order_less_best_altermagnet_meV_per_magnetic_atom": -141}, "structure": {"cell": {"a": 5.824, "b": 3.673, "c": 6.71}, "sites": [["Cr", "4c", 0.0205, 0.25, 0.1838], ["Co", "4c", 0.1485, 0.25, 0.5598], ["Si", "4c", 0.2716, 0.25, 0.8769]], "relaxed_in": "r²SCAN", "starting_structure": "a calculated one from the Materials Project"}, "ground_state": {"method": "r²SCAN", "program": "dft", "energy_above_hull_meV_per_atom": 0, "magnetic_order": "antiferromagnetic"}, "notes_on_the_results": {"notes": ["In the calculated order, spins are opposed in all of the Cr–Cr pairs at 3.04 Å and in all at 3.08 Å. The real crystal's pattern can be another.", "It isn't an altermagnet, since an inversion takes one spin's atoms to the other's, which makes the two spins' bands the same at every k-point. Of the orders that were searched, the best altermagnet lies 141 meV per Cr higher. That compares the best order of each sort on the structure and k-points of the search's rougher runs, and so leaves out what each gains by relaxing."]}}